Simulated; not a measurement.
{"series": "XPS lines: interstitial O in a stack of amorphous SiO₂ on amorphous InGaZnO₄, by its depth at interface 2, amorphous InGaZnO₄ over amorphous SiO₂", "what_changes": "its depth. The atom with the hole differs too, as each member says", "about": "These values are gathered from the members' own records, and the series may have further members that aren't given here. A pair of members is compared in the methods that have both. The methods disagree on it if two put it in opposite orders, each by more than any stated margin, and it's otherwise too close to tell if one is within that margin. Signs are counted likewise. A percentage is null where the mean size is within the margin. Agreement between methods doesn't show that they're right.", "quantities": [{"quantity": "the change that the defect makes in an atom's Ga 2p binding energy, in eV, with the defect in charge 0", "methods_and_checks": ["XPS binding energies by ΔSCF in VASP 6.6.1, with plane waves to 420 eV and PAW potentials, in the screened hybrid HSE06, the meta-GGA r²SCAN and the GGA PBEsol, each self-consistent. A binding energy is the total energy with one core electron taken from one atom, less the ground state's, with the atoms held. The valence electrons relax about the hole. The hole is spherical and has no spin, and the other core electrons are frozen, so there are no multiplets, spin–orbit splittings, satellites or widths. The structures were relaxed beforehand in our DFT code's HSE06. The runs have the one k-point (¼, ¼, ¼). The electron leaves the cell, and the hole's periodic images are removed by this study's own solution of Komsa and Pasquarello's model, with the layers' calculated optical permittivities. That leaves a lone hole at its nearest interface, with the thick layer on each side going on for ever, and with any layer of under 8.5 Å between them as it is. No layer has free carriers. The defect has the lowest form that a search found near its site, from starts that were built by rule or proposed by learned potentials. It's named as it was built, and its bonds show what it became. Only a few of the added and near atoms have a hole. Most near ones were picked for a bond to an added atom or for the largest change of their potential in our DFT code, so they aren't typical. Each charge has the spin that a search for lower electronic states found in our DFT code, and keeps it with the hole. Of the charges that stayed at the defect, those given are up to three that HSE06 has lowest as the Fermi level crosses the upper half of the gap of amorphous InGaZnO₄, with the one at its top, and the neutral one of a bare O vacancy. None under −4 was tried, and those over +4 only for some impurities and added protons. The defect's own images are removed by that model too, with static permittivities, and its cell is lined up with the clean stack at the far atoms. Each binding energy is calculated as a difference from the same line in a gas. A shift uses no measured value. The valence edge of amorphous InGaZnO₄ is its bulk's, at the layer's middle in the clean stack, in each functional's own bands, and a crystal's includes spin–orbit coupling. Its distance from this cell's last filled level is our DFT code's, with r²SCAN's for PBEsol. A measurement from the Fermi level is higher by that level's height over the edge. Against measurements, this study's HSE06 values (r²SCAN's at metals) were off on average by 0.32 eV (28.4%) in 55 shifts of atoms at interfaces or defects (with the right sign in 50 of the 51 of 0.3 eV or more), 0.33 eV (12.1%) in 16 shifts between layers (with the right sign in 16 of the 16 of 0.3 eV or more) and 0.42 eV (42% of a typical shift of 1 eV) in 38 lines counted from another element's or from a metal's Fermi level. Our marks are 25% with nine right signs in ten for each of the first two groups, and 0.5 eV for the third. By those, the first misses. Without GeO₂'s values, whose miss led us to change Ge's PAW file, the first group was 0.29 eV (26.6%) off, and the first misses. 49 more measured values have no calculated one. A measured peak's assignment to a bonding is itself often inferred, and some were measured on another shell, as Ga's and Ge's 3d. Of the shifts in the first two groups, Ga's 6 were 0.39 eV (55%) off, too small. As a test of the frozen core, HSE06's shifts between gas molecules were set against all-electron ΔSCF in PySCF: Ga 2p was, on average over 2 shifts, 0.08 eV (5%) too large. Each value is one atom's, in one small model, and atoms of one bonding differ by a few tenths of an eV in a glass. The core is frozen but for the hole."], "members": [{"member": "interstitial O, 5.7 Å into the amorphous InGaZnO₄ from interface 1: Ga15, 7.5 Å from the defect's centre, with bonds to four O", "note": "With the defect in charge 0, the added atom has displaced one of the stack's own, which leaves O192, O242 or O218 as the interstitial, and the place and centre given are O192's; O192 lies 4.0 Å from its own site in the clean stack; 14 bonds beyond the defect's own atoms have formed or broken, so the changes include a rearrangement of the stack.", "HSE06": 0.05, "r²SCAN": 0.05, "PBEsol": 0.04}, {"member": "interstitial O, 1.7 Å into the amorphous InGaZnO₄ from interface 2: Ga15, bonded to the added O, with bonds to four O", "HSE06": -0.02, "r²SCAN": -0.02, "PBEsol": -0.03}], "agreement": {"margin": 0.1, "all methods": {"on_each_member's_sign": {"agree": 0, "disagree": 0, "too_close_to_tell": 2}, "on_each_pair's_order": {"agree": 0, "disagree": 0, "too_close_to_tell": 1}}, "r²SCAN against HSE06": {"on_each_member's_sign": {"agree": 0, "disagree": 0, "too_close_to_tell": 2}, "on_each_pair's_order": {"agree": 0, "disagree": 0, "too_close_to_tell": 1}, "mean_difference": 0.0, "mean_absolute_difference_as_percent_of_the_mean_size": null, "mean_absolute_difference_in_changes_between_members_as_percent_of_their_mean_size": null}, "PBEsol against HSE06": {"on_each_member's_sign": {"agree": 0, "disagree": 0, "too_close_to_tell": 2}, "on_each_pair's_order": {"agree": 0, "disagree": 0, "too_close_to_tell": 1}, "mean_difference": -0.01, "mean_absolute_difference_as_percent_of_the_mean_size": null, "mean_absolute_difference_in_changes_between_members_as_percent_of_their_mean_size": null}}}, {"quantity": "the change that the defect makes in an atom's O 1s binding energy, in eV, with the defect in charge 0", "methods_and_checks": ["XPS binding energies by ΔSCF in VASP 6.6.1, with plane waves to 420 eV and PAW potentials, in the screened hybrid HSE06, the meta-GGA r²SCAN and the GGA PBEsol, each self-consistent. A binding energy is the total energy with one core electron taken from one atom, less the ground state's, with the atoms held. The valence electrons relax about the hole. The hole is spherical and has no spin, and the other core electrons are frozen, so there are no multiplets, spin–orbit splittings, satellites or widths. The structures were relaxed beforehand in our DFT code's HSE06. The runs have the one k-point (¼, ¼, ¼). The electron leaves the cell, and the hole's periodic images are removed by this study's own solution of Komsa and Pasquarello's model, with the layers' calculated optical permittivities. That leaves a lone hole at its nearest interface, with the thick layer on each side going on for ever, and with any layer of under 8.5 Å between them as it is. No layer has free carriers. The defect has the lowest form that a search found near its site, from starts that were built by rule or proposed by learned potentials. It's named as it was built, and its bonds show what it became. Only a few of the added and near atoms have a hole. Most near ones were picked for a bond to an added atom or for the largest change of their potential in our DFT code, so they aren't typical. Each charge has the spin that a search for lower electronic states found in our DFT code, and keeps it with the hole. Of the charges that stayed at the defect, those given are up to three that HSE06 has lowest as the Fermi level crosses the upper half of the gap of amorphous InGaZnO₄, with the one at its top, and the neutral one of a bare O vacancy. None under −4 was tried, and those over +4 only for some impurities and added protons. The defect's own images are removed by that model too, with static permittivities, and its cell is lined up with the clean stack at the far atoms. Each binding energy is calculated as a difference from the same line in a gas, and put on an absolute scale by the measured O 1s at 539.9 eV in H₂O (as given in Huang, J. Chem. Theory Comput., 20, 7990, 2024). A shift uses no measured value. The valence edge of amorphous InGaZnO₄ is its bulk's, at the layer's middle in the clean stack, in each functional's own bands, and a crystal's includes spin–orbit coupling. Its distance from this cell's last filled level is our DFT code's, with r²SCAN's for PBEsol. A measurement from the Fermi level is higher by that level's height over the edge. Against measurements, this study's HSE06 values (r²SCAN's at metals) were off on average by 0.32 eV (28.4%) in 55 shifts of atoms at interfaces or defects (with the right sign in 50 of the 51 of 0.3 eV or more), 0.33 eV (12.1%) in 16 shifts between layers (with the right sign in 16 of the 16 of 0.3 eV or more) and 0.42 eV (42% of a typical shift of 1 eV) in 38 lines counted from another element's or from a metal's Fermi level. Our marks are 25% with nine right signs in ten for each of the first two groups, and 0.5 eV for the third. By those, the first misses. Without GeO₂'s values, whose miss led us to change Ge's PAW file, the first group was 0.29 eV (26.6%) off, and the first misses. 49 more measured values have no calculated one. A measured peak's assignment to a bonding is itself often inferred, and some were measured on another shell, as Ga's and Ge's 3d. Of the shifts in the first two groups, O's 12 were 0.50 eV (32.1%) off. As a test of the frozen core, HSE06's shifts between gas molecules were set against all-electron ΔSCF in PySCF: O 1s was, on average over 15 shifts, 0.02 eV (1%) off. Each value is one atom's, in one small model, and atoms of one bonding differ by a few tenths of an eV in a glass. The core is frozen but for the hole."], "members": [{"member": "interstitial O, 5.7 Å into the amorphous InGaZnO₄ from interface 1: O192, 0.0 Å from the defect's centre, with bonds to two Ga and one O", "note": "With the defect in charge 0, the added atom has displaced one of the stack's own, which leaves O192, O242 or O218 as the interstitial, and the place and centre given are O192's; O192 lies 4.0 Å from its own site in the clean stack; 14 bonds beyond the defect's own atoms have formed or broken, so the changes include a rearrangement of the stack."}, {"member": "interstitial O, 1.6 Å into the amorphous SiO₂ from interface 2: O217, bonded to the added O, with bonds to one O and one Si", "HSE06": 1.36, "r²SCAN": 1.28}, {"member": "interstitial O, 1.7 Å into the amorphous InGaZnO₄ from interface 2: O95, bonded to the added O, with bonds to two Zn and one O", "HSE06": 1.37, "r²SCAN": 1.27, "PBEsol": 1.2}, {"member": "interstitial O, 3.2 Å into the amorphous InGaZnO₄ from interface 2: O88, bonded to the added O, with bonds to one Ga, one In, one O and one Zn", "note": "With the defect in charge 0, 9 bonds beyond the defect's own atoms have formed or broken, so the changes include a rearrangement of the stack."}]}, {"quantity": "the added atom's O 1s binding energy from the valence edge of amorphous InGaZnO₄, in eV, with the defect in charge 0", "methods_and_checks": ["XPS binding energies by ΔSCF in VASP 6.6.1, with plane waves to 420 eV and PAW potentials, in the screened hybrid HSE06, the meta-GGA r²SCAN and the GGA PBEsol, each self-consistent. A binding energy is the total energy with one core electron taken from one atom, less the ground state's, with the atoms held. The valence electrons relax about the hole. The hole is spherical and has no spin, and the other core electrons are frozen, so there are no multiplets, spin–orbit splittings, satellites or widths. The structures were relaxed beforehand in our DFT code's HSE06. The runs have the one k-point (¼, ¼, ¼). The electron leaves the cell, and the hole's periodic images are removed by this study's own solution of Komsa and Pasquarello's model, with the layers' calculated optical permittivities. That leaves a lone hole at its nearest interface, with the thick layer on each side going on for ever, and with any layer of under 8.5 Å between them as it is. No layer has free carriers. The defect has the lowest form that a search found near its site, from starts that were built by rule or proposed by learned potentials. It's named as it was built, and its bonds show what it became. Only a few of the added and near atoms have a hole. Most near ones were picked for a bond to an added atom or for the largest change of their potential in our DFT code, so they aren't typical. Each charge has the spin that a search for lower electronic states found in our DFT code, and keeps it with the hole. Of the charges that stayed at the defect, those given are up to three that HSE06 has lowest as the Fermi level crosses the upper half of the gap of amorphous InGaZnO₄, with the one at its top, and the neutral one of a bare O vacancy. None under −4 was tried, and those over +4 only for some impurities and added protons. The defect's own images are removed by that model too, with static permittivities, and its cell is lined up with the clean stack at the far atoms. Each binding energy is calculated as a difference from the same line in a gas, and put on an absolute scale by the measured O 1s at 539.9 eV in H₂O (as given in Huang, J. Chem. Theory Comput., 20, 7990, 2024). A shift uses no measured value. The valence edge of amorphous InGaZnO₄ is its bulk's, at the layer's middle in the clean stack, in each functional's own bands, and a crystal's includes spin–orbit coupling. Its distance from this cell's last filled level is our DFT code's, with r²SCAN's for PBEsol. A measurement from the Fermi level is higher by that level's height over the edge. Against measurements, this study's HSE06 values (r²SCAN's at metals) were off on average by 0.32 eV (28.4%) in 55 shifts of atoms at interfaces or defects (with the right sign in 50 of the 51 of 0.3 eV or more), 0.33 eV (12.1%) in 16 shifts between layers (with the right sign in 16 of the 16 of 0.3 eV or more) and 0.42 eV (42% of a typical shift of 1 eV) in 38 lines counted from another element's or from a metal's Fermi level. Our marks are 25% with nine right signs in ten for each of the first two groups, and 0.5 eV for the third. By those, the first misses. Without GeO₂'s values, whose miss led us to change Ge's PAW file, the first group was 0.29 eV (26.6%) off, and the first misses. 49 more measured values have no calculated one. A measured peak's assignment to a bonding is itself often inferred, and some were measured on another shell, as Ga's and Ge's 3d. Of the shifts in the first two groups, O's 12 were 0.50 eV (32.1%) off. As a test of the frozen core, HSE06's shifts between gas molecules were set against all-electron ΔSCF in PySCF: O 1s was, on average over 15 shifts, 0.02 eV (1%) off. Each value is one atom's, in one small model, and atoms of one bonding differ by a few tenths of an eV in a glass. The core is frozen but for the hole."], "members": [{"member": "interstitial O, 5.7 Å into the amorphous InGaZnO₄ from interface 1: O246, added, and now on one of the stack's own sites, with bonds to two In and two Zn", "note": "With the defect in charge 0, the added atom has displaced one of the stack's own, which leaves O192, O242 or O218 as the interstitial, and the place and centre given are O192's; O192 lies 4.0 Å from its own site in the clean stack; 14 bonds beyond the defect's own atoms have formed or broken, so the changes include a rearrangement of the stack."}, {"member": "interstitial O, 1.6 Å into the amorphous SiO₂ from interface 2: O246, added, with bonds to one O and one Si", "HSE06": 530.65, "r²SCAN": 531.42}, {"member": "interstitial O, 1.7 Å into the amorphous InGaZnO₄ from interface 2: O246, added, with bonds to one Ga, one O and one Zn", "HSE06": 529.98, "r²SCAN": 530.75, "PBEsol": 531.09}, {"member": "interstitial O, 3.2 Å into the amorphous InGaZnO₄ from interface 2: O246, added, with bonds to one In and one O", "note": "With the defect in charge 0, 9 bonds beyond the defect's own atoms have formed or broken, so the changes include a rearrangement of the stack."}]}, {"quantity": "the change that the defect makes in an atom's O 1s binding energy, in eV, with the defect in charge −2", "methods_and_checks": ["XPS binding energies by ΔSCF in VASP 6.6.1, with plane waves to 420 eV and PAW potentials, in the screened hybrid HSE06, the meta-GGA r²SCAN and the GGA PBEsol, each self-consistent. A binding energy is the total energy with one core electron taken from one atom, less the ground state's, with the atoms held. The valence electrons relax about the hole. The hole is spherical and has no spin, and the other core electrons are frozen, so there are no multiplets, spin–orbit splittings, satellites or widths. The structures were relaxed beforehand in our DFT code's HSE06. The runs have the one k-point (¼, ¼, ¼). The electron leaves the cell, and the hole's periodic images are removed by this study's own solution of Komsa and Pasquarello's model, with the layers' calculated optical permittivities. That leaves a lone hole at its nearest interface, with the thick layer on each side going on for ever, and with any layer of under 8.5 Å between them as it is. No layer has free carriers. The defect has the lowest form that a search found near its site, from starts that were built by rule or proposed by learned potentials. It's named as it was built, and its bonds show what it became. Only a few of the added and near atoms have a hole. Most near ones were picked for a bond to an added atom or for the largest change of their potential in our DFT code, so they aren't typical. Each charge has the spin that a search for lower electronic states found in our DFT code, and keeps it with the hole. Of the charges that stayed at the defect, those given are up to three that HSE06 has lowest as the Fermi level crosses the upper half of the gap of amorphous InGaZnO₄, with the one at its top, and the neutral one of a bare O vacancy. None under −4 was tried, and those over +4 only for some impurities and added protons. The defect's own images are removed by that model too, with static permittivities, and its cell is lined up with the clean stack at the far atoms. Each binding energy is calculated as a difference from the same line in a gas, and put on an absolute scale by the measured O 1s at 539.9 eV in H₂O (as given in Huang, J. Chem. Theory Comput., 20, 7990, 2024). A shift uses no measured value. The valence edge of amorphous InGaZnO₄ is its bulk's, at the layer's middle in the clean stack, in each functional's own bands, and a crystal's includes spin–orbit coupling. Its distance from this cell's last filled level is our DFT code's, with r²SCAN's for PBEsol. A measurement from the Fermi level is higher by that level's height over the edge. Against measurements, this study's HSE06 values (r²SCAN's at metals) were off on average by 0.32 eV (28.4%) in 55 shifts of atoms at interfaces or defects (with the right sign in 50 of the 51 of 0.3 eV or more), 0.33 eV (12.1%) in 16 shifts between layers (with the right sign in 16 of the 16 of 0.3 eV or more) and 0.42 eV (42% of a typical shift of 1 eV) in 38 lines counted from another element's or from a metal's Fermi level. Our marks are 25% with nine right signs in ten for each of the first two groups, and 0.5 eV for the third. By those, the first misses. Without GeO₂'s values, whose miss led us to change Ge's PAW file, the first group was 0.29 eV (26.6%) off, and the first misses. 49 more measured values have no calculated one. A measured peak's assignment to a bonding is itself often inferred, and some were measured on another shell, as Ga's and Ge's 3d. Of the shifts in the first two groups, O's 12 were 0.50 eV (32.1%) off. As a test of the frozen core, HSE06's shifts between gas molecules were set against all-electron ΔSCF in PySCF: O 1s was, on average over 15 shifts, 0.02 eV (1%) off. Each value is one atom's, in one small model, and atoms of one bonding differ by a few tenths of an eV in a glass. The core is frozen but for the hole."], "members": [{"member": "interstitial O, 1.6 Å into the amorphous SiO₂ from interface 2: O217, 2.4 Å from the defect's centre, with bonds to two Si and one In", "note": "With the defect in charge −2, the added atom has pushed one of the stack's own over 2 Å away; O217 lies 2.2 Å from its own site in the clean stack; 11 bonds beyond the defect's own atoms have formed or broken, so the changes include a rearrangement of the stack."}, {"member": "interstitial O, 1.8 Å into the amorphous InGaZnO₄ from interface 2: O95, 2.9 Å from the defect's centre, with bonds to three Zn and one Ga", "note": "With the defect in charge −2, 13 bonds beyond the defect's own atoms have formed or broken, so the changes include a rearrangement of the stack."}, {"member": "interstitial O, 1.8 Å into the amorphous InGaZnO₄ from interface 2: O192, 4.7 Å from the defect's centre, with bonds to two In and two Zn", "note": "With the defect in charge −2, the added atom has displaced one of the stack's own, which leaves O192, O242 or O218 as the interstitial, and the place and centre given are O218's.", "HSE06": -0.66, "r²SCAN": -0.65, "PBEsol": -0.61}, {"member": "interstitial O, 3.6 Å into the amorphous InGaZnO₄ from interface 2: O88, 2.8 Å from the defect's centre, with bonds to two In, one Ga and one Zn", "note": "With the defect in charge −2, 5 bonds beyond the defect's own atoms have formed or broken, so the changes include a rearrangement of the stack."}]}, {"quantity": "the added atom's O 1s binding energy from the valence edge of amorphous InGaZnO₄, in eV, with the defect in charge −2", "methods_and_checks": ["XPS binding energies by ΔSCF in VASP 6.6.1, with plane waves to 420 eV and PAW potentials, in the screened hybrid HSE06, the meta-GGA r²SCAN and the GGA PBEsol, each self-consistent. A binding energy is the total energy with one core electron taken from one atom, less the ground state's, with the atoms held. The valence electrons relax about the hole. The hole is spherical and has no spin, and the other core electrons are frozen, so there are no multiplets, spin–orbit splittings, satellites or widths. The structures were relaxed beforehand in our DFT code's HSE06. The runs have the one k-point (¼, ¼, ¼). The electron leaves the cell, and the hole's periodic images are removed by this study's own solution of Komsa and Pasquarello's model, with the layers' calculated optical permittivities. That leaves a lone hole at its nearest interface, with the thick layer on each side going on for ever, and with any layer of under 8.5 Å between them as it is. No layer has free carriers. The defect has the lowest form that a search found near its site, from starts that were built by rule or proposed by learned potentials. It's named as it was built, and its bonds show what it became. Only a few of the added and near atoms have a hole. Most near ones were picked for a bond to an added atom or for the largest change of their potential in our DFT code, so they aren't typical. Each charge has the spin that a search for lower electronic states found in our DFT code, and keeps it with the hole. Of the charges that stayed at the defect, those given are up to three that HSE06 has lowest as the Fermi level crosses the upper half of the gap of amorphous InGaZnO₄, with the one at its top, and the neutral one of a bare O vacancy. None under −4 was tried, and those over +4 only for some impurities and added protons. The defect's own images are removed by that model too, with static permittivities, and its cell is lined up with the clean stack at the far atoms. Each binding energy is calculated as a difference from the same line in a gas, and put on an absolute scale by the measured O 1s at 539.9 eV in H₂O (as given in Huang, J. Chem. Theory Comput., 20, 7990, 2024). A shift uses no measured value. The valence edge of amorphous InGaZnO₄ is its bulk's, at the layer's middle in the clean stack, in each functional's own bands, and a crystal's includes spin–orbit coupling. Its distance from this cell's last filled level is our DFT code's, with r²SCAN's for PBEsol. A measurement from the Fermi level is higher by that level's height over the edge. Against measurements, this study's HSE06 values (r²SCAN's at metals) were off on average by 0.32 eV (28.4%) in 55 shifts of atoms at interfaces or defects (with the right sign in 50 of the 51 of 0.3 eV or more), 0.33 eV (12.1%) in 16 shifts between layers (with the right sign in 16 of the 16 of 0.3 eV or more) and 0.42 eV (42% of a typical shift of 1 eV) in 38 lines counted from another element's or from a metal's Fermi level. Our marks are 25% with nine right signs in ten for each of the first two groups, and 0.5 eV for the third. By those, the first misses. Without GeO₂'s values, whose miss led us to change Ge's PAW file, the first group was 0.29 eV (26.6%) off, and the first misses. 49 more measured values have no calculated one. A measured peak's assignment to a bonding is itself often inferred, and some were measured on another shell, as Ga's and Ge's 3d. Of the shifts in the first two groups, O's 12 were 0.50 eV (32.1%) off. As a test of the frozen core, HSE06's shifts between gas molecules were set against all-electron ΔSCF in PySCF: O 1s was, on average over 15 shifts, 0.02 eV (1%) off. Each value is one atom's, in one small model, and atoms of one bonding differ by a few tenths of an eV in a glass. The core is frozen but for the hole."], "members": [{"member": "interstitial O, 1.6 Å into the amorphous SiO₂ from interface 2: O246, added, with bonds to two Si", "note": "With the defect in charge −2, the added atom has pushed one of the stack's own over 2 Å away; O217 lies 2.2 Å from its own site in the clean stack; 11 bonds beyond the defect's own atoms have formed or broken, so the changes include a rearrangement of the stack."}, {"member": "interstitial O, 1.8 Å into the amorphous InGaZnO₄ from interface 2: O246, added, with bonds to one Ga, one In and one Zn", "note": "With the defect in charge −2, 13 bonds beyond the defect's own atoms have formed or broken, so the changes include a rearrangement of the stack."}, {"member": "interstitial O, 1.8 Å into the amorphous InGaZnO₄ from interface 2: O246, added, and now 1.2 Å from the nearest of the stack's own sites, with bonds to two Ga, one In and one Zn", "note": "With the defect in charge −2, the added atom has displaced one of the stack's own, which leaves O192, O242 or O218 as the interstitial, and the place and centre given are O218's. Going by the potential at this atom in our DFT code's HSE06, a cell of twice the area would add -0.13 eV to its line."}, {"member": "interstitial O, 3.6 Å into the amorphous InGaZnO₄ from interface 2: O246, added, with bonds to three In and one Zn", "note": "With the defect in charge −2, 5 bonds beyond the defect's own atoms have formed or broken, so the changes include a rearrangement of the stack."}]}]}